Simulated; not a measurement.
{"formula": "RbKCl2F2", "space_group": "I4mm", "property": "refractive index and optical absorption", "method": {"name": "r²SCAN by independent particles, moved to HSE06's gap, without excitons, local fields, phonons or spin–orbit coupling", "program": "dft", "known_error": "In our tests on 54 crystals with direct gaps over 1.2 eV, it missed the refractive index measured below the gap by 3% on average, while Abbe numbers were about a quarter too high, and absorption near the edge was often only half the measured."}, "notes": ["Local fields, which are strong in a molecule or a molecular ion, would lower the index most along its bonds, and can halve the birefringence.", "The onsets rest on HSE06's gap, which is too narrow in such halides, and leave out excitons, which lower a real edge and so take back part of that error. In our tests on five, that gap lay from 1.5 eV under the measured edge of absorption to 0.3 above it.", "Coordinates of k are in the reciprocal axes of the conventional cell.", "The remaining notes are on the crystal's structure and ground state.", "The gap of a halide in r²SCAN is typically 25 to 35% too narrow, by our tests."], "values": {"refractive_index_at_long_wavelengths": 1.63, "electronic_permittivity": 2.73, "refractive_index_at_589_nm": 1.67, "refractive_index_at_589_nm_by_polarisation": {"across c": 1.46, "along c": 2.08}, "birefringence_at_long_wavelengths": 0.532, "birefringence_at_589_nm": 0.614, "abbe_number": 24, "onset_of_direct_absorption_at_1_per_μm_eV": 4.98, "onset_above_band_gap_eV": 0.5, "onset_of_direct_absorption_at_10_per_μm_eV": 5.05, "direct_absorption_at_589_nm_per_μm": 0, "efficiency_of_an_ideal_solar_cell_0.5_μm_thick_by_direct_absorption_percent": 0.0}, "structure": {"cell": {"a": 3.879, "c": 18.637}, "sites": [["Rb", "2a", 0, 0, 0], ["K", "2a", 0, 0, 0.3398], ["Cl", "2a", 0, 0, 0.6141], ["Cl", "2a", 0, 0, 0.7262], ["F", "2a", 0, 0, 0.478], ["F", "2a", 0, 0, 0.8504]], "relaxed_in": "r²SCAN", "starting_structure": "a calculated one from the Open Quantum Materials Database"}, "ground_state": {"method": "r²SCAN", "program": "dft", "energy_above_hull_meV_per_atom": 5, "magnetic_order": "none"}, "notes_on_the_results": {"notes": ["Every transition is moved up by 1.22 eV, which makes the least direct gap 4.56 eV, as in HSE06. The band gap in HSE06 is 4.48 eV, and without phonons nothing is absorbed between the two.", "The transition across r²SCAN's least direct gap, at the zone-boundary point k = (0, 0, 1), is forbidden or nearly so: its Kane energy 2|p|²/m is under 0.01 eV. The first transition at that point whose mean Kane energy is 1 eV or more lies 0.44 eV higher.", "Direct absorption that is under 1 per μm, but can still matter in a thick piece, begins at the least direct gap of 4.56 eV.", "Some polarisation reaches 1 per μm at 4.96 eV, and at 5.18 eV all of them do, a spread of 0.22 eV. By axis, it is first reached at 5.18 eV across c and 4.96 eV along c.", "Up to 12 eV, the mean ε₂, smoothed by 0.1 eV, has peaks of 15 at 5.3 eV, 1.4 at 6.2 eV, 3.8 at 9.7 eV and 2.7 at 12.0 eV.", "The mean indices, the absorption, its onsets and the efficiency are from n and k averaged over the three principal polarisations, whose permittivities are the eigenvalues of the complex tensor. The electronic permittivity is the mean of those eigenvalues in the static limit, and so needn't be the mean index squared.", "At photon energies where a polarisation has a negative ε₁ and an ε₂ under 0.05, it reflects light and hardly absorbs it, so its k counts as zero in the absorption, the onsets and the efficiency."]}, "run_times": {"this_property": ["HSE06 single point with band energies (6 atoms, 49 k-points, bands at 4 k-points): 7 s on 16 vCPUs (AMD EPYC).", "r²SCAN single point with independent-particle optics (6 atoms, 147 k-points, 50 bands, k·p interpolation between the k-points): 46 s on 4 vCPUs (Intel Xeon).", "r²SCAN single point with independent-particle optics (6 atoms, 147 k-points, 1 k-point for the optics, 13 empty bands): 15 s on 4 vCPUs (Intel Xeon).", "Together these used 5.9 vCPU-minutes."]}}